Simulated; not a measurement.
{"material": "amorphous SiO₂/largely crystalline HfO₂ with an oxide layer of Sm, at 3.6×10¹⁴ cations/cm²", "family": "thinner and thicker dipole layers between amorphous silica and largely crystalline hafnia", "design": {"dopant": "Sm", "codopant": null, "share": 50, "cations": 4}, "added_cations_1e14_per_cm2": {"Sm": 3.63}, "method": "Learned potentials made this structure. NEP89 quenched the two films, and PET-MAD relaxed them, and then, with every mass set to 25 u, melted the middle of the stack at 5000 K, held it at 3200 K for 4.5 ps, cooled it to 1400 K in 9 ps and then to 100 K, and relaxed it. r²SCAN in our DFT code at 500 eV (PAW, Γ point, dipole correction) then relaxed it for up to 12 steps, towards 0.12 eV/Å. Atoms tagged 0 stayed where the potentials put them, and those tagged 2 moved as one body. The undoped stacks' and crystalline oxides' values were calculated beforehand in our DFT code, with the same PAW files. A threshold shift is the vacuum step of a blank, which is the same stack with a layer of HfO₂, less this stack's. The learned potential is poor for open 4f shells, so it melted Y in place of Sm, and only the DFT relaxation tells the two apart. There Sm is trivalent, with its 4f electrons held in the core, so their levels are left out of the gap. The blank's layer has as many cations as this one. What HSE06 adds to the blank is taken from a blank with eight. No cell was tested for whether bonds still join the silica to the hafnia.", "check_against_measurements": "At this dose the method failed its check. With La, Al and Y, mean shifts from the blank were 0.165 V off, where predicting no shift gives 0.166, though the three came out in the measured order. From the stack with no layer, which wasn't the check's zero, they were 0.05 V off. The measured values were interpolated or scaled from other doses, and the other elements and quantities are unchecked at this one. No measured shift was compared for Sm.", "limits": "There is no silicon channel, gate metal or fixed charge, and the layer was put at the interface by hand. The potentials have no explicit long-range electrostatics. PET-MAD's energies favour large dipoles more than r²SCAN's do, so it probably exaggerates differences between layers. The slab's free faces can set its gap. The melt's height is fixed by an assumed volume for each oxide, which the added thickness mostly repeats.", "note": "This is one small glass. Its step scatters from glass to glass by 0.6 to 1.2 V, depending on the layer, so only the mean of many is a prediction. A state's shares are as our DFT code divides it among the atoms, and another division would give other shares.", "caution": "Some of these results are doubtful; see the notes after them.", "zero_of_the_shifts": "The blank only adds HfO₂ to HfO₂, which should shift nothing, yet its vacuum step lies 0.21 ± 0.05 V from that of the stack with no layer, for an unknown cause. So the zero of these shifts is unsure by about that much, and those from the blank were mostly more negative than the measured ones.", "threshold_shift_of_all_cells_V": {"mean": -0.344, "standard_error": 0.074, "cells": 128, "mean_from_the_stack_with_no_layer": -0.13}, "r2SCAN": {"vacuum_step_hafnia_less_silica_eV": -0.304, "slab_gap_eV": 3.318, "highest_filled_state_shares": {"O": 0.95, "Si": 0.0, "Hf": 0.05, "Sm": 0.0}, "lowest_empty_state_shares": {"O": 0.53, "Si": 0.45, "Hf": 0.01, "Sm": 0.02}, "threshold_shift_V": -1.549, "largest_force_left_eV_per_angstrom": 2.204, "dopants": {"Sm": {"effective_coordination_number": 5.6, "oxygen_bond_angstrom": 2.34, "share_of_its_oxygens_on_Si": 0.53, "share_of_its_oxygens_on_Hf": 0.59}}, "Si_O_Si_bridges": 42, "oxygens_on_one_Si": 11, "O_O_bonds": 0}, "structure_from_the_learned_potentials": {"cell_angstrom": [10.5, 10.5, 28.0], "elements": "O O O O Si O Si O O O O O Si O O Si Si Si O Si Si O O O Si O Si O O Si O O O Si O O O O O Si Si O O Si O O O O O Si Si O O O O O O Si Si O Si O O O Si Si O O Si O O Si O O Hf Hf O O O O O O O O O Hf Hf O Hf O Hf Hf Hf Hf O O Hf O Hf O O O O O O O O Hf Hf O Hf Hf Hf O O O Hf O O O O O O Hf O Hf O O O O O O Hf Hf O O O Hf O O O O Hf Hf O O Sm Sm O O O O Sm Sm", "tags": "1011000011011110101110010000111011011111000100010111010000001110010100101121121211222112121112222122121112122222112222212112111112122121111222121111111111", "positions_angstrom": [[3.402, 5.747, 10.755], [8.443, 6.073, 7.948], [5.558, 4.082, 11.531], [4.399, 9.483, 14.782], [9.724, 2.888, 8.429], [2.887, 0.908, 8.134], [4.263, 3.494, 7.101], [10.034, 6.24, 5.938], [0.825, 9.091, 10.264], [8.924, 2.209, 14.803], [4.219, 4.968, 6.435], [9.161, 6.371, 10.46], [4.178, 1.678, 9.118], [4.959, 7.515, 10.417], [2.692, 8.1, 11.882], [7.697, 0.242, 5.959], [10.019, 2.856, 13.72], [8.454, 5.959, 6.315], [9.141, 0.236, 12.06], [4.77, 4.779, 12.784], [3.872, 7.106, 11.591], [3.634, 6.554, 8.296], [2.22, 6.694, 6.132], [0.822, 1.883, 13.991], [1.938, 1.7, 7.047], [7.77, 4.581, 5.724], [6.352, 8.117, 6.218], [4.83, 7.526, 6.074], [7.684, 4.23, 9.947], [5.742, 10.056, 14.014], [9.262, 2.816, 12.261], [3.028, 2.708, 6.345], [8.909, 8.828, 9.147], [8.744, 5.29, 9.329], [8.655, 2.882, 7.242], [9.25, 1.906, 9.726], [6.982, 9.01, 14.33], [4.662, 6.469, 12.86], [4.385, 0.707, 10.396], [8.728, 1.584, 11.277], [7.491, 9.409, 8.602], [9.236, 10.458, 5.515], [0.541, 7.594, 8.033], [1.207, 8.757, 11.819], [6.641, 9.567, 5.486], [3.904, 3.24, 8.694], [10.012, 4.357, 9.064], [6.647, 9.904, 9.895], [6.643, 8.289, 7.801], [4.463, 6.182, 9.571], [6.116, 3.816, 10.023], [1.224, 9.862, 12.926], [7.672, 0.173, 7.593], [0.124, 7.572, 12.282], [0.144, 10.117, 7.8], [0.609, 8.67, 5.632], [5.844, 3.1, 6.93], [0.024, 8.908, 8.881], [0.727, 7.261, 6.432], [7.322, 1.73, 5.407], [9.255, 6.89, 11.939], [3.352, 4.064, 12.968], [5.564, 5.104, 9.156], [1.306, 0.767, 5.875], [0.179, 10.134, 6.17], [5.945, 0.359, 11.004], [0.671, 2.4, 7.848], [6.421, 0.997, 14.401], [3.73, 6.478, 6.699], [7.495, 7.1, 5.672], [7.057, 1.522, 11.396], [7.357, 3.101, 6.313], [5.119, 5.394, 18.871], [2.512, 2.543, 17.998], [7.505, 7.132, 22.165], [1.05, 3.664, 18.53], [0.256, 4.271, 13.941], [8.653, 1.883, 22.593], [5.453, 0.179, 16.982], [8.979, 3.634, 20.78], [8.312, 0.164, 16.989], [5.121, 8.802, 18.768], [3.403, 5.379, 22.591], [1.005, 3.63, 20.587], [0.966, 8.882, 22.546], [4.218, 8.981, 16.872], [9.098, 1.99, 17.368], [8.654, 8.881, 22.593], [6.36, 3.599, 18.489], [6.254, 3.635, 20.58], [3.941, 1.694, 17.068], [2.156, 3.595, 14.431], [1.121, 7.015, 18.454], [7.505, 3.633, 22.167], [3.409, 8.886, 22.59], [6.212, 8.884, 22.534], [4.845, 8.885, 21.06], [10.326, 3.696, 16.887], [10.096, 8.883, 21.071], [3.408, 1.883, 22.589], [7.738, 3.393, 16.965], [3.724, 3.633, 20.772], [10.477, 8.713, 18.787], [2.824, 10.375, 16.887], [2.83, 7.499, 17.352], [3.729, 7.133, 20.78], [2.72, 4.903, 15.748], [4.844, 1.885, 21.06], [7.508, 0.131, 22.166], [0.964, 1.884, 22.548], [10.096, 1.884, 21.072], [2.258, 3.631, 22.17], [6.703, 0.108, 18.538], [10.285, 9.735, 15.58], [8.977, 7.136, 20.775], [6.208, 5.384, 22.537], [2.258, 7.133, 22.171], [6.255, 7.131, 20.578], [1.007, 7.136, 20.586], [8.082, 5.127, 15.193], [3.728, 0.136, 20.773], [2.352, 5.3, 18.547], [5.301, 7.015, 16.639], [2.263, 0.132, 22.172], [3.154, 1.98, 15.199], [6.567, 7.158, 18.403], [7.654, 1.882, 18.823], [10.319, 2.014, 18.91], [5.105, 1.902, 18.906], [0.96, 5.387, 22.538], [5.715, 4.69, 14.081], [8.65, 5.386, 22.59], [4.842, 5.382, 21.062], [3.813, 5.581, 17.215], [6.212, 1.886, 22.534], [7.726, 8.834, 18.678], [10.318, 5.42, 18.936], [9.013, 5.37, 16.914], [7.905, 7.336, 16.672], [8.981, 0.133, 20.78], [1.007, 0.132, 20.591], [6.256, 0.132, 20.58], [9.315, 8.786, 17.167], [10.092, 5.386, 21.066], [7.614, 5.404, 18.423], [5.517, 10.079, 12.373], [6.813, 3.139, 15.017], [8.696, 10.485, 14.177], [10.407, 6.942, 16.836], [5.841, 2.319, 9.394], [8.062, 6.83, 12.887], [5.101, 3.569, 16.818], [1.82, 0.085, 14.834], [6.762, 6.747, 14.683]]}, "structure_after_r2SCAN": {"cell_angstrom": [10.5, 10.5, 28.0], "elements": "O O O O Si O Si O O O O O Si O O Si Si Si O Si Si O O O Si O Si O O Si O O O Si O O O O O Si Si O O Si O O O O O Si Si O O O O O O Si Si O Si O O O Si Si O O Si O O Si O O Hf Hf O O O O O O O O O Hf Hf O Hf O Hf Hf Hf Hf O O Hf O Hf O O O O O O O O Hf Hf O Hf Hf Hf O O O Hf O O O O O O Hf O Hf O O O O O O Hf Hf O O O Hf O O O O Hf Hf O O Sm Sm O O O O Sm Sm", "tags": "1011000011011110101110010000111011011111000100010111010000001110010100101121121211222112121112222122121112122222112222212112111112122121111222121111111111", "positions_angstrom": [[3.39, 5.876, 10.759], [8.443, 6.073, 7.948], [5.591, 4.073, 11.476], [4.548, 9.21, 14.692], [9.724, 2.888, 8.429], [2.887, 0.908, 8.134], [4.263, 3.494, 7.101], [10.034, 6.24, 5.938], [0.901, 9.05, 10.226], [9.181, 1.866, 14.67], [4.219, 4.968, 6.435], [9.067, 6.303, 10.481], [4.168, 1.671, 9.13], [5.105, 7.48, 10.402], [2.959, 8.332, 11.859], [7.697, 0.242, 5.959], [10.226, 2.594, 13.594], [8.454, 5.959, 6.315], [9.192, 0.142, 11.818], [4.834, 4.727, 12.772], [4.015, 7.167, 11.6], [3.634, 6.554, 8.296], [2.22, 6.694, 6.132], [1.039, 1.608, 13.714], [1.938, 1.7, 7.047], [7.77, 4.581, 5.724], [6.352, 8.117, 6.218], [4.83, 7.526, 6.074], [7.668, 4.169, 9.861], [5.86, 9.89, 13.941], [9.335, 2.723, 12.193], [3.028, 2.708, 6.345], [8.913, 8.823, 9.136], [8.722, 5.263, 9.309], [8.655, 2.882, 7.242], [9.227, 1.897, 9.662], [7.118, 8.889, 14.202], [4.732, 6.426, 12.85], [4.381, 0.707, 10.415], [8.73, 1.532, 11.198], [7.491, 9.409, 8.602], [9.236, 10.458, 5.515], [0.541, 7.594, 8.033], [1.346, 8.538, 11.72], [6.641, 9.567, 5.486], [3.904, 3.24, 8.694], [10.012, 4.357, 9.064], [6.627, 9.906, 9.863], [6.643, 8.289, 7.801], [4.482, 6.196, 9.564], [6.101, 3.785, 9.967], [0.88, 9.375, 12.974], [7.672, 0.173, 7.593], [0.742, 6.988, 11.881], [0.144, 10.117, 7.8], [0.609, 8.67, 5.632], [5.844, 3.1, 6.93], [0.024, 8.908, 8.881], [0.727, 7.261, 6.432], [7.322, 1.73, 5.407], [9.681, 6.616, 11.91], [3.439, 3.97, 12.923], [5.535, 5.079, 9.123], [1.306, 0.767, 5.875], [0.179, 10.134, 6.17], [5.948, 0.33, 11.002], [0.671, 2.4, 7.848], [6.393, 0.848, 14.354], [3.73, 6.478, 6.699], [7.495, 7.1, 5.672], [7.06, 1.498, 11.389], [7.357, 3.101, 6.313], [5.42, 5.075, 18.751], [2.893, 2.316, 17.948], [7.826, 6.82, 22.042], [1.349, 3.361, 18.401], [0.429, 4.021, 13.878], [8.974, 1.571, 22.47], [5.728, -0.137, 16.879], [9.3, 3.322, 20.657], [8.565, -0.146, 16.861], [5.412, 8.511, 18.684], [3.724, 5.067, 22.468], [1.326, 3.318, 20.464], [1.287, 8.57, 22.423], [4.468, 8.718, 16.835], [9.413, 1.672, 17.207], [8.975, 8.569, 22.47], [6.699, 3.298, 18.368], [6.574, 3.323, 20.457], [4.251, 1.442, 16.952], [2.316, 3.371, 14.403], [1.386, 6.708, 18.349], [7.826, 3.32, 22.044], [3.73, 8.574, 22.466], [6.533, 8.572, 22.411], [5.166, 8.573, 20.937], [10.684, 3.376, 16.702], [10.417, 8.571, 20.948], [3.729, 1.571, 22.466], [8.102, 3.133, 16.857], [4.045, 3.32, 20.649], [10.773, 8.413, 18.709], [3.102, 10.132, 16.835], [3.092, 7.22, 17.284], [4.05, 6.821, 20.657], [2.977, 4.633, 15.705], [5.165, 1.572, 20.936], [7.829, -0.181, 22.043], [1.285, 1.572, 22.425], [10.417, 1.572, 20.949], [2.579, 3.319, 22.047], [7.004, -0.166, 18.422], [10.677, 9.532, 15.65], [9.298, 6.824, 20.652], [6.529, 5.071, 22.414], [2.579, 6.82, 22.048], [6.576, 6.819, 20.455], [1.328, 6.823, 20.463], [8.334, 4.895, 15.076], [4.049, -0.177, 20.65], [2.634, 5.024, 18.48], [5.554, 6.779, 16.589], [2.584, -0.18, 22.048], [3.341, 1.755, 15.115], [6.874, 6.885, 18.314], [7.984, 1.587, 18.684], [10.629, 1.718, 18.754], [5.444, 1.588, 18.774], [1.281, 5.075, 22.415], [5.841, 4.597, 14.006], [8.971, 5.073, 22.466], [5.163, 5.07, 20.939], [4.079, 5.326, 17.166], [6.533, 1.573, 22.41], [8.026, 8.554, 18.609], [10.6, 5.096, 18.791], [9.309, 5.072, 16.768], [8.187, 7.084, 16.584], [9.302, -0.18, 20.657], [1.328, -0.18, 20.468], [6.577, -0.18, 20.457], [9.608, 8.51, 17.117], [10.413, 5.074, 20.942], [7.908, 5.131, 18.286], [5.545, 9.962, 12.316], [7.014, 2.934, 14.874], [9.093, 10.096, 13.978], [10.69, 6.668, 16.72], [5.826, 2.278, 9.365], [8.718, 6.903, 13.123], [5.441, 3.247, 16.688], [2.14, -0.237, 14.715], [6.954, 6.599, 14.639]]}, "notes_on_the_results": {"known_limit": "Where our DFT code holds a lanthanide's 4f shell in the core, it uses pslibrary's PAW files with an added f projector. That projector was set by agreement with VASP, so a repeat in VASP isn't wholly independent. "}, "run_times": ["melt and quench of 2 cells with the learned potential PET-MAD, 64 runs (154 atoms): 2,962 to 6,970 s each on 4 vCPUs (AMD EPYC).", "r²SCAN relaxation in our DFT code, 128 runs (154 atoms): 125 to 928 s each on 16 vCPUs (AMD EPYC, Intel Xeon).", "HSE06 single point in our DFT code, 4 runs (154 atoms): 391 to 704 s each on 16 vCPUs (AMD EPYC, Intel Xeon)."]}